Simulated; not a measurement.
{"formula": "K3AgNi2Cl9", "space_group": "P-3m1", "property": "relaxed structure and formation energy", "method": {"name": "r²SCAN+U (U = 2.4 eV on Ni)", "program": "dft", "known_error": "On oxides and halides with a U in our tests, it missed measured formation enthalpies by 0.03 eV per atom and volumes by 1% on average. Its competing phases and elements may have used any of our builds. Put on one zero, their energies agreed within 0.13 meV per atom in nine of ten, but about one magnetic run in fifty ended in another state."}, "notes": ["A learned potential took the relaxation's first steps, and DFT finished it. No distortion of lower symmetry was looked for, except any that an order of spins or orbitals brings, so the crystal may be unstable against one.", "The hull is built from a list of measured and predicted phases of these elements, in the same method. Most of those were relaxed by a learned potential and then loosely by DFT, which in a few left the potential's cell as it was.", "The energies of the metals with a U, and of O₂, F₂ and Cl₂, each have a shift that is fitted to measured formation enthalpies.", "The states at the Fermi level are averaged over about 0.1 eV.", "A label such as K1 counts that element's sites, in the structure's order.", "The formation energy is relative to bcc K, fcc Ag, Ni's fitted energy and Cl₂'s fitted energy.", "Our list of phases has no other structure of this formula, so none was compared.", "r²SCAN+U can choose the wrong magnetic order, or give one to a crystal that really has none."], "caution": "Some of these results are doubtful; see the notes after them.", "structure": {"cell": {"a": 6.927, "c": 8.536}, "sites": [["K", "1a", 0, 0, 0], ["K", "2d", "1/3", "2/3", 0.3294], ["Ag", "1b", 0, 0, 0.5], ["Ni", "2d", "1/3", "2/3", 0.8384], ["Cl", "3e", 0.5, 0, 0], ["Cl", "6i", 0.1733, 0.8267, 0.6754]], "relaxed_in": "r²SCAN+U (U = 2.4 eV on Ni)", "before_relaxation": {"source": "a calculated one from the Alexandria database", "space_group": "P-3m1", "cell": {"a": 6.931, "c": 8.561}, "sites": [["K", "1a", 0, 0, 0], ["K", "2d", "1/3", "2/3", 0.3304], ["Ag", "1b", 0, 0, 0.5], ["Ni", "2d", "1/3", "2/3", 0.8385], ["Cl", "3e", 0.5, 0, 0], ["Cl", "6i", 0.1751, 0.8249, 0.6825]]}}, "values": {"formation_energy_eV_per_atom": -1.391, "energy_above_hull_meV_per_atom": 48, "band_gap_eV": 0.0, "states_at_fermi_level_per_eV_per_atom": 0.11, "unenhanced_sommerfeld_coefficient_mJ_per_K2_per_mol_of_atoms": 0.26, "density_g_per_cm3": 3.1, "volume_Å3_per_atom": 23.65, "magnetic_order": "antiferromagnetic", "kind_of_order_is_decided_in_this_method": false, "net_moment_μB_per_formula_unit": 0.0, "dimensions_of_bonding": 3, "is_polar": false, "nearest_neighbours_Å": {"Ni–Cl": 2.37, "Ag–Cl": 2.56, "K–Cl": 3.45}, "neighbours": {"K1": "12 Cl at 3.46 Å [KCl₁₂ cuboctahedron]", "K2": "12 Cl (3 at 3.45, 6 at 3.46 and 3 at 3.52 Å) [KCl₁₂ cuboctahedron]", "Ag": "6 Cl at 2.56 Å [AgCl₆ octahedron]", "Ni": "6 Cl (3 at 2.37 and 3 at 2.43 Å) [NiCl₆ octahedron]", "Cl1": "2 Ni at 2.43 Å (180° apart) and 4 K (2 at 3.45 and 2 at 3.46 Å)", "Cl2": "1 Ni at 2.37 Å, 1 Ag at 2.56 Å (Ni–Cl–Ag 180°) and 4 K (3 at 3.46 and 1 at 3.52 Å)"}, "lowest_mixture_of_other_formulas": [{"formula": "KNiCl3", "space_group": "P6_3cm", "share_of_atoms": 0.667, "formation_energy_eV_per_atom": -1.529, "structure_is_from": "the Materials Project"}, {"formula": "KAgCl3", "space_group": "Pnma", "share_of_atoms": 0.333, "formation_energy_eV_per_atom": -1.261, "structure_is_from": "Alexandria"}], "energy_above_that_mixture_meV_per_atom": 48}, "notes_on_the_results": {"notes": ["Through its 6 Cl, Ag shares corners with 6 Ni. Through its 6 Cl, Ni shares corners with 3 Ag and 3 Ni (Ni–Cl–Ni 180°). That count leaves out K.", "The magnetic order is undecided, since a last start reached a state below the one that is given, and no other orders were tried there.", "Relaxed from bonds that are long and short in turn from ion to ion, which the starting structure's symmetry forbids, the crystal reaches a state with opposed spins that lies 62 meV per Ni below the state that is given, with a gap of about 0.3 eV. That shifts atoms by up to 0.54 Å, and the gain includes any tilts or other moves that come with it. So it would distort, and the values are the undistorted crystal's.", "Occupations of the d shells' natural orbitals, out of 1 for each spin, with U = 2.4 eV on Ni: Ni, majority 1.00 × 3, 0.98 × 2 and minority 1.00 × 3, 0.19 × 2.", "The electrons with a U may settle in several states, and this is the lowest that a search found in this cell.", "Its Fermi level lies about 0.2 eV below a gap of about 1.8 eV, with 2 holes between them for every 30 atoms.", "The crystal comes out as a metal with its U, which suits insulators: a U favours moments, and an order of charges or orbitals that would open a gap can be missed."]}, "run_times": {"relaxation_and_ground_state": ["The learned potential PET-OMat, first guess at the structure, which DFT may not use (15 atoms): 15 s on 4 vCPUs (Intel Xeon).", "r²SCAN+U single point, 8 runs: from 7 s (15 atoms, 72 k-points, light settings) to 23 s (30 atoms, 9 k-points, spin-polarised, light settings) on 4 vCPUs (Intel Xeon), summing to 2.1 min.", "r²SCAN+U single point, 16 runs (spin-polarised): from 9 s (30 atoms, 36 k-points, light settings) to 83 s (30 atoms, 128 k-points) on 16 vCPUs, summing to 8.3 min.", "r²SCAN+U search for the lowest filling of the orbitals, 3 runs (9 k-points, spin-polarised, light settings): from 9 s (15 atoms) to 4.3 min (30 atoms) on 4 vCPUs (Intel Xeon), summing to 4.8 min.", "r²SCAN+U search for the lowest filling of the orbitals (30 atoms, 9 k-points, spin-polarised, light settings): 56 s on 16 vCPUs (Intel Xeon).", "r²SCAN+U relaxation, 4 runs (spin-polarised): from 23 s (15 atoms, 144 k-points, 5 steps) to 4.2 min (30 atoms, 72 k-points, 12 steps) on 16 vCPUs (Intel Xeon), summing to 6.2 min.", "r²SCAN+U single point with band energies (30 atoms, 144 k-points, bands at 57 k-points, spin-polarised): 72 s on 16 vCPUs (Intel Xeon).", "Together these used 4.9 vCPU-hours."]}}